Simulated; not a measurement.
{"formula": "Ti5CrIr4", "space_group": "P4/mmm", "property": "electric field gradients and quadrupole couplings", "method": {"name": "r²SCAN", "program": "dft", "known_error": "These runs use the DFT code's usual PAW data, as the ground state did."}, "notes": ["The gradients are for atoms at rest. Vzz is the tensor's principal value of largest size. A coupling is the size of eQVzz/h, for the isotope's tabulated quadrupole moment Q (Stone, IAEA, INDC(NDS)-0833, 2021). A site's number counts its element's sites in the structure's order.", "Spin–orbit coupling is left out, which can move the gradients at and beside Ir. In our tests it moved some heavy elements' by next to nothing, and Bi's in Bi₂Se₃ by over half.", "The gradients are those of the magnetic state, whose order, uneven filling of the orbitals or slight distortion can give a site a gradient or an asymmetry that the structure's symmetry forbids. Where it makes a site's atoms differ, the largest is given. An NQR line leaves out the hyperfine field of that order, which would split it.", "The remaining notes are on the crystal's structure and ground state.", "r²SCAN puts the magnetic metals Cr, Fe and Co too low in energy beside many of their compounds, so one that has been made can seem unstable, most of all where that element is among its competing phases.", "r²SCAN can give a metal moments that are too large, or that the real one lacks, and can choose the wrong order."], "caution": "Some of these results are doubtful; see the notes after them.", "structure": {"cell": {"a": 3.117, "c": 15.115}, "sites": [["Ti", "1a", 0, 0, 0], ["Ti", "2g", 0, 0, 0.2011], ["Ti", "2g", 0, 0, 0.4057], ["Cr", "1d", 0.5, 0.5, 0.5], ["Ir", "2h", 0.5, 0.5, 0.0995], ["Ir", "2h", 0.5, 0.5, 0.2986]], "relaxed_in": "r²SCAN", "starting_structure": "a calculated one from the Alexandria database"}, "values": {"sites": {"Ti1": {"Vzz_1e21_V_per_m2": 0.74, "asymmetry": 0.0, "isotope": "49Ti", "quadrupole_coupling_size_MHz": 4.44, "highest_NQR_line_MHz": 0.952}, "Ti2": {"Vzz_1e21_V_per_m2": 0.8, "asymmetry": 0.0, "isotope": "49Ti", "quadrupole_coupling_size_MHz": 4.77, "highest_NQR_line_MHz": 1.02}, "Ti3": {"Vzz_1e21_V_per_m2": -0.26, "asymmetry": 0.0, "isotope": "49Ti", "quadrupole_coupling_size_MHz": 1.54, "highest_NQR_line_MHz": 0.33}, "Cr": {"Vzz_1e21_V_per_m2": 3.77, "asymmetry": 0.0, "isotope": "53Cr", "quadrupole_coupling_size_MHz": 13.7, "highest_NQR_line_MHz": 6.84}, "Ir1": {"Vzz_1e21_V_per_m2": -7.54, "asymmetry": 0.0, "Vzz_axis": "along c", "isotope": "191Ir", "quadrupole_coupling_size_MHz": 149, "highest_NQR_line_MHz": 74.4}, "Ir2": {"Vzz_1e21_V_per_m2": -14.5, "asymmetry": 0.0, "Vzz_axis": "along c", "isotope": "191Ir", "quadrupole_coupling_size_MHz": 285, "highest_NQR_line_MHz": 143}}}, "ground_state": {"method": "r²SCAN", "program": "dft", "energy_above_hull_meV_per_atom": 84, "magnetic_order": "antiferromagnetic", "kind_of_order_is_decided_in_this_method": false}, "notes_on_the_results": {"notes": ["By Löwdin's projections in the DFT code, Ir1's d orbitals hold 8.02 electrons, and dxy + dx²−y² − (dxz + dyz)/2 − dz² is +0.06, with z along the axis of Vzz; Ir2's d orbitals hold 8.02 electrons, and dxy + dx²−y² − (dxz + dyz)/2 − dz² is +0.03, with z along the axis of Vzz. These counts move charge from anions to cations, so they compare only between sites with like neighbours, and to about 0.03 electron. A positive imbalance makes Vzz more positive, but uneven p orbitals, which aren't counted, often outweigh it.", "The gradient at Ir1 and Ir2 is less sure than the known error says.", "At Ti1, Ti2, Ti3 and Cr, a coarser mesh of k-points may change the gradient by up to a quarter, or by 0.04 × 10²¹ V/m² where it is small.", "The remaining notes are on the crystal's structure and ground state.", "Started from a learned potential's guess instead, DFT relaxes the crystal into another form, with space group P4/mmm and 14.70 Å³ per atom, which is 26 meV per atom lower, and which the energy above the hull doesn't count.", "The magnetic order is undecided, since the lowest states are too close to rank with confidence."]}, "run_times": {"this_property": ["r²SCAN single point with electric field gradients (20 atoms, 800 k-points, spin-polarised): 2.5 min on 16 vCPUs (Intel Xeon).", "r²SCAN single point with electric field gradients on a coarser k-mesh as a check (20 atoms, 288 k-points, spin-polarised): 11 min on 4 vCPUs (Intel Xeon).", "r²SCAN single point (20 atoms, 288 k-points, spin-polarised): 1.8 min on 16 vCPUs (AMD EPYC).", "Together these used 1.9 vCPU-hours."]}}